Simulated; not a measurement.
{"formula": "YMgAgIn", "space_group": "F-43m", "property": "optical response and colour of a metal", "method": {"name": "r²SCAN", "program": "dft", "known_error": "In our tests on 21 metals, its reflectance near 633 nm missed the measured one by 4 percentage points in the median, but by 19 to 28 in copper, TiN and AuAl₂, and in an earlier test by 38 in VN."}, "notes": ["The spectrum is that of independent particles, without local fields or spin–orbit coupling. The free electrons' damping isn't calculated, but taken as 0.1 eV. The transitions between bands are smeared by 0.1 eV, and their lifetimes, which would smooth peaks and dips, are left out.", "A reflectance is a flat surface's at normal incidence, and the colour is that of its mirror reflection in daylight. They and ε are means over polarisations. The film is free-standing and has that mean ε, and the sunlight is AM1.5G. The sphere is far smaller than the wavelength, and a value for a range is a mean over photon energy. The dip is the lowest clear local minimum from 390 to 750 nm, and its place is only rough.", "r²SCAN puts the filled d bands of Ag too high, so any transitions from them begin too low, in a true metal by some tenths of an eV.", "The lowest plasmon is taken as the first energy at which ε₁ rises through zero with an ε₂ under 2, or under 5 if that zero is sharp. The strongest peak of energy loss can lie far higher. Over 8 eV ε₁ often grazes zero, so the plasmon can be many eV wide, and another zero could have counted. Its energy hasn't been tested against measurement."], "structure": {"cell": {"a": 7.11}, "sites": [["Y", "4a", 0, 0, 0], ["Mg", "4b", 0.5, 0.5, 0.5], ["Ag", "4c", 0.25, 0.25, 0.25], ["In", "4d", 0.75, 0.75, 0.75]], "relaxed_in": "r²SCAN", "starting_structure": "a calculated one from the Alexandria database"}, "values": {"unscreened_plasma_energy_of_free_electrons_eV": 5.16, "lowest_plasmon_eV": 11.93, "interband_onset_eV": 0.3, "reflectance_percent": {"450 nm": 55, "550 nm": 46, "633 nm": 48, "650 nm": 49}, "permittivity_at_633_nm": {"ε1": 0.78, "ε2": 15}, "dip_in_reflectance": {"wavelength_nm": 570, "reflectance_percent": 45}, "interband_ε2": {"0.5 eV": 12, "0.75 eV": 13, "1 eV": 22, "1.25 eV": 29, "1.5 eV": 21, "2 eV": 15, "3 eV": 18, "5 eV": 5.4}, "colour_CIELAB": {"L*": 74, "a*": 2, "b*": -7, "C*": 8}, "sunlight_absorbed_by_an_opaque_piece_percent": 43, "daylight_through_a_10_nm_film_percent": 27, "absorption_of_a_small_sphere_in_water_um2_per_um3": {"400 to 700 nm": 14, "700 to 1350 nm": 6.4}, "mean_interband_ε2_from_800_to_2500_nm": 20}, "ground_state": {"method": "r²SCAN", "program": "dft", "energy_above_hull_meV_per_atom": 33, "magnetic_order": "none"}, "notes_on_the_results": {"notes": ["The mean ε₁ first rises through zero at 0.95 eV, but with an ε₂ of 23 that is too damped to count as a plasmon. The lowest zero that is sharp, or has little loss, is the plasmon at 11.93 eV.", "Up to 8 eV, the mean ε₂ of the transitions between bands has local peaks of 29 at 1.2 eV and 20 at 2.7 eV. It first reaches 1 at 0.30 eV. A clear window, in which it stays under 1 just above the plasmon, is looked for only where the plasmon lies under 5 eV.", "The absorption of a small sphere of it in water has no strong, clear peak between 0.5 and 5 eV, but rises to 96 μm² per μm³ by 5 eV. The sphere's plasmon needs ε₁ near −3.5 and a small ε₂."]}, "run_times": {"this_property": ["r²SCAN single point with independent-particle optics (4 atoms, 9×9×9 k-mesh, 58 bands, k·p interpolation between the k-points): 23 s on 4 vCPUs (AMD EPYC)."]}}